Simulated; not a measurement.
{"formula": "Te4O9", "space_group": "R-3", "property": "a calculation that gave no result", "of": {"calculation": "a search for hops in a learned potential", "settings": {"ion": "O", "by": "interstitial"}}, "method": {"name": "a search for hops in a learned potential, for the crystal as relaxed in r²SCAN+rVV10", "program": "UPET 0.3.1, and the DFT code"}, "notes": ["The remaining notes are on the crystal's structure and ground state.", "The gap in r²SCAN+rVV10 is typically 20 to 30% too narrow, by our tests."], "structure": {"cell": {"a": 9.327, "c": 14.464}, "sites": [["Te", "6c", 0, 0, 0.1817], ["Te", "18f", 0.0214, 0.2847, 0.5808], ["O", "18f", 0.0187, 0.1735, 0.2593], ["O", "18f", 0.0303, 0.7713, 0.5461], ["O", "18f", 0.0328, 0.1795, 0.9004]], "relaxed_in": "r²SCAN+rVV10", "starting_structure": "a measured one from the Crystallography Open Database"}, "ground_state": {"method": "r²SCAN+rVV10", "program": "dft", "energy_above_hull_meV_per_atom": 0, "magnetic_order": "none"}, "notes_on_the_results": {"notes": ["No barrier is given for interstitial O, since the search in the learned potential failed to reach the saddle of a hop that may decide the barrier, and a second search, in PET-OMat, gave no sound path either. So DFT had no sound path to calculate. The search ran in the learned potential PET-MAD, in a supercell of 52 atoms that repeats every 9.3 Å, with the crystal's lattice held. The interstitial and its saddles were then relaxed again in a cell of 312 atoms (17.2 Å), whose energies are given. The potential has no notion of charge. The interstitial can rest in several forms. Form A is at (0.32, 0.57, 0.23), with 1 O at 1.47 Å. Form B, which is 0.07 eV lower, is at (0.09, 0.43, 0.35), with 1 Te at 1.77 Å and 7 O at 2.51 to 2.78 Å. Form C, which is 0.30 eV higher, is at (0.09, 0.10, 0.07), with 1 Te at 1.97 Å and 1 O at 1.43 Å. Form D, which is 0.23 eV higher, is at (0.60, 0.02, 0.25), with 1 Te at 2.11 Å and 1 O at 1.41 Å. Form E, which is 0.30 eV higher, is at (0.19, 0.20, 0.04), with 1 Te at 1.99 Å and 1 O at 1.43 Å. Form F, which is 0.24 eV higher, is at (0.41, 0.24, 0.06), with 1 Te at 2.02 Å and 1 O at 1.44 Å. Form G, which is 0.37 eV higher, is at (0.31, 0.58, 0.31), with 1 O at 1.43 Å. Form H, which is 0.32 eV lower, is at (0.33, 0.67, 0.09), with 3 Te at 2.15 to 2.51 Å and 9 O at 2.52 to 2.93 Å. Energies are counted from the interstitial's lowest form. The interstitial's lowest hops are one from form B to form G, of 2.22 Å, with its saddle at 0.50 eV in the smaller cell; one from form H to form A, of 0.79 Å, at 0.69 eV (0.99 in the smaller cell); one from form H to form D, in which 2 atoms move together, by 2.23 and 0.95 Å, at 0.69 eV (0.98 in the smaller cell); one from form H to form A, of 2.17 Å, at 0.74 eV (1.32 in the smaller cell); one from form A to form D, in which 2 atoms move together, by 1.49 and 0.95 Å, at 1.09 eV (0.79 in the smaller cell). A saddle that is given only for the smaller cell couldn't be followed into the larger. Of 80 candidate hops, 14 were followed to a saddle. As the potential relaxes them, without DFT, the hops that it followed to a saddle cross the crystal in all three directions at 1.73 eV, which is at best an upper limit. That figure doesn't count as a value. Halfway along, and roughly relaxed by the potential in the smaller cell, 3 hops whose saddles weren't reached lie at 0.42 eV, 0.68 eV and 1.33 eV. The search broke down there, so that is no result. Their bands had their highest images at 16.53 eV, 1.39 eV and 9.51 eV when given up, which is no result either. The search was then repeated with PET-OMat as the potential. As the potential relaxes them, without DFT, the hops that it followed to a saddle cross the crystal in the ab plane at 1.78 eV, which is at best an upper limit. That figure doesn't count as a value. Halfway along, and roughly relaxed by the potential in the smaller cell, 3 hops whose saddles weren't reached lie at 0.31 eV (though its saddle is probably over 0.35), 0.53 eV and 0.60 eV. The search broke down there, so that is no result. 2 of their bands had their highest images at 8.49 eV and 3.41 eV when given up, which is no result either. Every barrier, place, length and energy here, but the perfect crystal's, comes from structures that the learned potential relaxed and DFT didn't. Fixed settings of the search for hops, unless a run says otherwise: BFGS relaxes the defect's forms to 0.015 eV/Å or for 150 steps, whichever comes first. Each hop is first relaxed halfway along, in up to 5 of the roomiest ways past the atoms in between. Only hops that may bear on a barrier, and a few more, get a band, by one of those ways. Another way gets one only if its middle lies below that band's top, so a lower way can be missed. A band starts with 5 to 9 images between its ends, and has springs of 1 eV/Å² and the improved tangent. FIRE moves it to 0.3 eV/Å or for 25 steps, and then, with its top image climbing and looser limits for the others, to 0.04 eV/Å or for 80 steps. A band that passes a resting place is split there. A top image that hasn't settled is then moved on its own, by BFGS. A hop is given up if its ends relax to other places, if over 0.12 eV/Å is left on its top image, or if an atom jumps over 2.2 Å between images. In a larger cell BFGS relaxes each form and saddle to 0.01 eV/Å or for 110 steps, with a saddle kept from moving along its band. Any band still running 120 minutes into the search is stopped, and so is any relaxation at 180 minutes. Within one search, any second potential only recalculates the energies, with no atom moved, and its figures aren't given here."]}, "run_times": {"this_calculation": ["The learned potential PET-MAD, relaxations and nudged elastic bands for an interstitial's hops, then single points of the smaller cell in PET-OMat (53 atoms, at least 14 paths, minima and saddles relaxed again with 313 atoms): 2.1 h on 16 vCPUs (AMD EPYC).", "The learned potential PET-OMat, relaxations and nudged elastic bands for an interstitial's hops, then single points of the smaller cell in PET-MAD (53 atoms, at least 19 paths, minima and saddles relaxed again with 313 atoms): 93 min on 16 vCPUs (AMD EPYC).", "Together these used 59 vCPU-hours."]}}